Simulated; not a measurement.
{"formula": "CsLaHgS3", "space_group": "Cmcm", "property": "Bader charges", "method": {"name": "r²SCAN+rVV10, with Bader's analysis of the density", "program": "our DFT code", "known_error": "In our tests on over 100 crystals, our DFT code's and VASP's mean charges of an element differed by 0.01 e in the median, and by about 0.3 e at most, in perchlorates, where our DFT code's match a calculation with all the electrons."}, "notes": ["A Bader charge is not an oxidation state: in a salt it's usually smaller, and in an alloy it also counts how the atoms share the space.", "Our own script averages the atoms' charges, and gives any maximum of the density on a bond between two like atoms of a non-metal or metalloid to those atoms.", "The values leave out spin–orbit coupling.", "The remaining notes are on the crystal's structure and ground state.", "The gap in r²SCAN+rVV10 is typically 20 to 30% too narrow, by our tests."], "structure": {"cell": {"a": 4.309, "b": 15.192, "c": 11.081}, "sites": [["Cs", "4c", 0, 0.2625, 0.25], ["La", "4a", 0, 0, 0], ["Hg", "4c", 0, 0.5502, 0.25], ["S", "4c", 0, 0.9437, 0.25], ["S", "8f", 0, 0.3762, 0.5503]], "relaxed_in": "r²SCAN+rVV10", "starting_structure": "a calculated one from the Open Quantum Materials Database"}, "values": {"mean_charges_e": {"Cs": 0.83, "La": 1.92, "Hg": 0.38, "S": -1.04}, "mean_basin_volumes_Å3": {"Cs": 37.8, "La": 20.9, "Hg": 23.4, "S": 33.1}}, "ground_state": {"method": "r²SCAN+rVV10", "program": "our DFT code", "energy_above_hull_meV_per_atom": 4, "magnetic_order": "none"}, "run_times": {"this_property": ["Our DFT code, r²SCAN+rVV10 single point with Bader charges (12 atoms, 120 k-points): 34 s on 4 vCPUs (Intel Xeon)."]}}